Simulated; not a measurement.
{"formula": "BaGdZn3GaO7", "space_group": "P6_3mc", "property": "band gap and magnetic moments under pressure", "method": {"name": "r²SCAN, from cells of slightly less and more volume with the shape and atoms relaxed, at 0 K", "program": "dft", "known_error": "In our tests of r²SCAN on nine mostly stiff crystals without moments, the gap's dE/d ln V was on average 1.0 eV from the measured one and its dE/dP 7 meV per GPa, though a soft crystal's error per GPa can be many times that, and those tests say nothing of a magnet's slopes."}, "notes": ["The remaining notes are on the crystal's structure and ground state.", "The gap in r²SCAN is typically 20 to 30% too narrow, by our tests.", "r²SCAN can choose the wrong magnetic order, or give one to a crystal that really has none."], "caution": "The crystal's structure or ground state is in some doubt; see the notes after the results.", "structure": {"cell": {"a": 6.367, "c": 10.38}, "sites": [["Ba", "2b", "1/3", "2/3", 0], ["Gd", "2b", "1/3", "2/3", 0.3469], ["Zn", "6c", 0.1701, 0.8299, 0.6614], ["Ga", "2a", 0, 0, 0.4113], ["O", "2a", 0, 0, 0.2311], ["O", "6c", 0.1573, 0.8427, 0.4704], ["O", "6c", 0.4935, 0.5065, 0.2089]], "relaxed_in": "r²SCAN", "starting_structure": "a calculated one from the Open Quantum Materials Database"}, "values": {"gap_slope_with_pressure_meV_per_GPa": 17.9, "gap_slope_with_log_volume_eV": -2.26, "least_direct_gap_slope_with_log_volume_eV": -2.26, "log_moment_slope_with_log_volume": 0.02, "hydrostatic_bulk_modulus_GPa": 126}, "ground_state": {"method": "r²SCAN", "program": "dft", "energy_above_hull_meV_per_atom": 0, "band_gap_eV": 2.67, "magnetic_order": "ferromagnetic", "kind_of_order_is_decided_in_this_method": false}, "notes_on_the_results": {"notes": ["With 2% less and more volume (steps of 0.02 in ln V), and the shape and atoms relaxed, in the same magnetic order, the pressure changes by +2.64 and −2.42 GPa, which is a bulk modulus of 126 GPa. Each 1% of volume changes a by 0.28% and c by 0.43%.", "The r²SCAN gap changes by +45 meV when squeezed and by −46 meV when stretched, so dE/d ln V is −2.26 eV and dE/dP is 17.9 meV per GPa.", "The gap stays direct, so the least direct gap has nearly the same slope.", "The integral of the spin density's size, which is 0.54 μB per atom, changes by −0.05% when squeezed and by +0.05% when stretched, so d ln m/d ln V is 0.02. The net moment doesn't change.", "The remaining notes are on the crystal's structure and ground state.", "The magnetic order is undecided, since the lowest states are too close to rank with confidence.", "The gap depends on the order: in r²SCAN and on the same k-points, another state, with opposed spins and no net moment, has a gap that is 0.06 eV wider."]}, "run_times": {"this_property": ["r²SCAN relaxation in a fixed cell, 5 runs (26 atoms, 144 k-points, spin-polarised): from 45 s (2 steps) to 78 s (5 steps) on 16 vCPUs (AMD EPYC), summing to 4.8 min.", "r²SCAN single point with band energies, 3 runs (26 atoms, 144 k-points, bands at 34 k-points, spin-polarised): 42 to 60 s each on 16 vCPUs (AMD EPYC), summing to 2.4 min.", "Together these used 1.9 vCPU-hours."]}}